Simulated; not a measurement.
{"formula": "Ag2SiS3", "space_group": "P2_1/c", "property": "Seebeck coefficient against doping and temperature", "of": {"carriers": "holes"}, "method": {"name": "Boltzmann equation at a constant relaxation time, on r²SCAN's bands with spin–orbit coupling", "program": "The DFT code and BoltzTraP2 26.3.1", "known_error": "In our only tests with gaps over 1 eV in r²SCAN, on three oxides and TiCoSb, whose gaps reach 2.2 eV, it fell short of all 14 measured coefficients, typically by a third. Our checks add no k-points between the lines that a note describes, so a value can occasionally be off by several times what they show, above all where many bands cross near an edge, as in a supercell."}, "notes": ["Each mass is that of one parabolic band with as many holes and the same conductivity or Seebeck coefficient.", "The values without an axis are for grains of all orientations side by side. In so low a symmetry the axes are the conductivity's principal ones, which are found anew at each doping and temperature.", "While one sign of carrier conducts, the coefficient depends on how the relaxation time changes with energy, and not on its length. The second set of values has scattering in proportion to the density of states, which in doped crystals missed measurements by more, nearly always falling short, and sometimes had the wrong sign.", "The highest power factor is sought among the dopings of 10¹⁷ to 10²¹ per cm³ that give the coefficient the carriers' own sign, and leave the Fermi level within 0.5 eV of the gap.", "Doping only moves the Fermi level in the static crystal's bands, which is crude at 10²¹ per cm³. Phonon drag and polarons are left out, and whether the crystal can be so doped or so heated isn't calculated.", "The remaining notes are on the crystal's structure and ground state.", "r²SCAN puts Cu's and Ag's filled d levels too high, so such a compound's gap is typically 0.6 to 1.1 eV too narrow, and can close."], "caution": "The crystal's structure or ground state is in some doubt; see the notes after the results.", "structure": {"cell": {"a": 6.64, "b": 6.655, "c": 13.234, "beta": 118.14}, "sites": [["Ag", "4e", 0.0109, 0.1094, 0.3932], ["Ag", "4e", 0.2572, 0.5299, 0.7519], ["Si", "4e", 0.3441, 0.6547, 0.4992], ["S", "4e", 0.0582, 0.7493, 0.3481], ["S", "4e", 0.3483, 0.1704, 0.0204], ["S", "4e", 0.3896, 0.7024, 0.1494]], "relaxed_in": "r²SCAN", "starting_structure": "a calculated one from the Materials Project"}, "values": {"net_doping_per_cm3": [1e+18, 1e+19, 1e+20, 1e+21], "seebeck_coefficient_microvolt_per_K": {"300 K": [627, 430, 237, 81], "600 K": [718, 520, 324, 139], "900 K": [768, 570, 373, 182]}, "seebeck_coefficient_with_scattering_by_density_of_states_microvolt_per_K": {"300 K": [562, 365, 174, 12], "600 K": [656, 458, 262, 83], "900 K": [715, 518, 321, 137]}, "seebeck_coefficient_by_axis_microvolt_per_K": {"best conducting": {"300 K": [610, 412, 218, 46], "600 K": [688, 490, 293, 107], "900 K": [744, 546, 350, 192]}, "second": {"300 K": [644, 446, 254, 105], "600 K": [740, 542, 345, 156], "900 K": [780, 581, 382, 195]}, "third": {"300 K": [646, 449, 256, 104], "600 K": [739, 541, 344, 157], "900 K": [784, 586, 388, 157]}}, "conductivity_over_relaxation_time_1e18_per_ohm_m_s": {"300 K": [0.014, 0.14, 1.3, 9.0], "600 K": [0.0086, 0.085, 0.83, 6.5], "900 K": [0.0061, 0.061, 0.6, 5.1]}, "conductivity_over_relaxation_time_by_axis_1e18_per_ohm_m_s": {"best conducting": {"300 K": [0.021, 0.21, 1.9, 11], "600 K": [0.011, 0.11, 1.0, 6.8], "900 K": [0.0066, 0.066, 0.64, 5.4]}, "second": {"300 K": [0.011, 0.11, 1.0, 8.3], "600 K": [0.0077, 0.077, 0.76, 6.6], "900 K": [0.006, 0.06, 0.59, 5.1]}, "third": {"300 K": [0.01, 0.1, 0.98, 8.1], "600 K": [0.0073, 0.073, 0.72, 6.2], "900 K": [0.0057, 0.057, 0.57, 4.9]}}, "undoped_seebeck_coefficient_microvolt_per_K": {"900 K": -900}, "undoped_seebeck_coefficient_with_scattering_by_density_of_states_microvolt_per_K": {"900 K": -998}, "undoped_seebeck_coefficient_by_axis_microvolt_per_K": {"best conducting": {"900 K": -907}, "second": {"900 K": -907}, "third": {"900 K": -886}}, "undoped_conductivity_over_relaxation_time_1e18_per_ohm_m_s": {"900 K": 0.0001}, "undoped_conductivity_over_relaxation_time_by_axis_1e18_per_ohm_m_s": {"best conducting": {"900 K": 0.00011}, "second": {"900 K": 9.9e-05}, "third": {"900 K": 9.2e-05}}, "undoped_carriers_of_each_sign_per_cm3": {"900 K": 1100000000000000.0}, "fermi_level_below_the_valence_band_top_eV": {"300 K": [-0.12, -0.06, 0.0, 0.09], "600 K": [-0.32, -0.2, -0.08, 0.06], "900 K": [-0.54, -0.36, -0.18, 0.02]}, "conductivity_mass_in_electron_masses": {"300 K": [2.0, 2.1, 2.1, 3.1], "600 K": [3.3, 3.3, 3.4, 4.3], "900 K": [4.6, 4.6, 4.7, 5.5]}, "seebeck_mass_in_electron_masses": {"300 K": [2.8, 2.8, 2.8, 2.8], "600 K": [2.9, 2.9, 2.9, 2.7], "900 K": [2.8, 2.8, 2.8, 2.7]}, "highest_power_factor_over_relaxation_time_1e10_W_per_m_K2_s": {"300 K": 8.6, "600 K": 14, "900 K": 17}, "doping_at_that_power_factor_per_cm3": {"300 K": 3e+20, "600 K": 6e+20, "900 K": 1e+21}, "seebeck_coefficient_at_that_power_factor_microvolt_per_K": {"300 K": 161, "600 K": 182, "900 K": 185}, "gap_of_these_bands_eV": 1.83}, "ground_state": {"method": "r²SCAN", "program": "dft", "energy_above_hull_meV_per_atom": 3, "magnetic_order": "none"}, "notes_on_the_results": {"notes": ["The bands have a gap of 1.83 eV, against a gap of 1.85 eV without spin–orbit coupling.", "Within 0.3 eV of their top, the valence bands have maxima at the zone-boundary point k = (0.5, 0.5, −0.5) (one valley, shared by 2 bands), at the zone-boundary point k = (0.5, 0, 0) (one valley, shared by 2 bands, 0.27 eV lower) and at the zone-boundary point k = (0, 0.5, 0.5) (one valley, 0.29 eV lower). Here k is in the reciprocal axes of the conventional cell. Valleys with a barrier of under 15 meV between them count as one. Where two bands cross, the interpolation can make the crossing look like a valley.", "The sums count the calculated bands' states within 1.2 eV of the band edges, with BoltzTraP2's limit on the Fermi function's argument (fd._FD_XMAX) set to 60. For the second set, our script finds the mean squared velocity at each energy in bins of 0.005 meV, on up to eight randomly shifted k-meshes.", "BoltzTraP2 interpolated the bands from 832 k-points that symmetry leaves distinct, and misses further points near the edges by about 1 meV. The crystal's lattice planes lie up to 11.7 Å apart, so each k-point near a band edge was put on a line of 16 across the zone, at right angles to those planes. As a check, the sums were repeated with lines of half as many, and with a Fourier series that is smoother from one line to the next, each time with other random shifts. That changes the given tables of Seebeck coefficients and conductivities by 1% or less, with a coefficient's size taken as at least 86 μV/K and at most 500.", "The undoped values hang on the gap, and the coefficient above all on the assumption that electrons and holes have the same relaxation time. At 900 K they hold only for a perfect crystal, since a real one's defects can outnumber so few carriers. At 300 and 600 K so few carriers cross the gap that they aren't given.", "The remaining notes are on the crystal's structure and ground state.", "Learned potentials relaxed some other structures of this formula and put them higher, and DFT didn't calculate them, so one may still be lower."]}, "run_times": {"this_property": ["r²SCAN+SOC single point with band energies, 8 runs (24 atoms, 18 k-points): from 46 s (bands at 28 k-points) to 4.1 min (bands at 136 k-points) on 16 vCPUs, summing to 18 min.", "BoltzTraP2, band interpolation and Boltzmann transport, 3 runs (24 atoms, 15 bands): from 10 s (422 irreducible k-points) to 16 s (832 irreducible k-points) on 4 vCPUs (AMD EPYC), summing to 42 s.", "BoltzTraP2, band interpolation and search for valleys (24 atoms, 15 bands, 156 irreducible k-points): 2 s on 4 vCPUs (AMD EPYC).", "Together these used 4.9 vCPU-hours."]}}